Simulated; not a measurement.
{"formula": "Ba3In2O5Te", "space_group": "P4/mmm", "property": "Seebeck coefficient against doping and temperature", "of": {"carriers": "holes"}, "method": {"name": "Boltzmann equation at a constant relaxation time, on r²SCAN's bands with spin–orbit coupling", "program": "The DFT code and BoltzTraP2 26.3.1", "known_error": "In our tests on six undoped semimetals at 300 K, it had the wrong sign in four, and missed the measured coefficients by 9 to 177 μV/K. In later tests with the DFT code on ScAs and WSi₂, whose bands overlap by over 1 eV, it had the right signs, and missed their small coefficients by up to 7 μV/K. In our tests on 18 doped crystals with gaps under 1 eV in r²SCAN, it missed 76 measured coefficients by 24 μV/K in the median, and nine in ten by under 100. Our checks add no k-points between the lines that a note describes, so a value can occasionally be off by several times what they show, above all where many bands cross near an edge, as in a supercell."}, "notes": ["The undoped values hang on the gap, and the coefficient above all on the assumption that electrons and holes have the same relaxation time.", "Each mass is that of one parabolic band with as many holes and the same conductivity or Seebeck coefficient. Those are of the holes alone, and count the undoped crystal's own among them.", "While one sign of carrier conducts, the coefficient depends on how the relaxation time changes with energy, and not on its length. The second set of values has scattering in proportion to the density of states, which in doped crystals missed measurements by more, nearly always falling short, and sometimes had the wrong sign.", "Doping only moves the Fermi level in the static crystal's bands, which is crude at 10²¹ per cm³. Phonon drag and polarons are left out, and whether the crystal can be so doped or so heated isn't calculated.", "The remaining notes are on the crystal's structure and ground state.", "The gap of an oxide of Zn, Cd, In or tetravalent Sn in r²SCAN is often half the real one.", "With spin–orbit coupling a gap in r²SCAN is usually too narrow, so it needn't be nearer the real one than the gap without."], "caution": "Some of these results are doubtful; see the notes after them.", "structure": {"cell": {"a": 4.266, "c": 11.963}, "sites": [["Ba", "1a", 0, 0, 0], ["Ba", "2g", 0, 0, 0.3347], ["In", "2h", 0.5, 0.5, 0.1727], ["O", "1c", 0.5, 0.5, 0], ["O", "4i", 0, 0.5, 0.1942], ["Te", "1d", 0.5, 0.5, 0.5]], "relaxed_in": "r²SCAN", "starting_structure": "a calculated one, made by putting other elements into a structure from the Materials Project or the Crystallography Open Database and relaxing it with the learned potential PET-OMat"}, "values": {"net_doping_per_cm3": [1e+18, 1e+19, 1e+20, 1e+21], "seebeck_coefficient_microvolt_per_K": {"300 K": [-43, 100, 105, 70], "600 K": [-62, -23, 155, 105], "900 K": [-62, -46, 114, 128]}, "seebeck_coefficient_with_scattering_by_density_of_states_microvolt_per_K": {"300 K": [-124, -131, 51, 18], "600 K": [-112, -120, -79, 50], "900 K": [-106, -110, -125, 50]}, "seebeck_coefficient_by_axis_microvolt_per_K": {"a": {"300 K": [12, 150, 106, 70], "600 K": [-14, 34, 171, 105], "900 K": [-18, 4, 159, 128]}, "c": {"300 K": [-192, -249, -321, 2], "600 K": [-175, -193, -311, -192], "900 K": [-167, -175, -243, -407]}}, "conductivity_over_relaxation_time_1e18_per_ohm_m_s": {"300 K": [0.62, 0.63, 3.2, 22], "600 K": [2.0, 1.9, 3.1, 22], "900 K": [3.9, 3.8, 3.9, 21]}, "conductivity_over_relaxation_time_by_axis_1e18_per_ohm_m_s": {"a": {"300 K": [0.67, 0.83, 4.8, 33], "600 K": [2.1, 2.1, 4.5, 33], "900 K": [4.1, 4.0, 5.2, 32]}, "c": {"300 K": [0.5, 0.24, 0.018, 0.0086], "600 K": [1.8, 1.4, 0.31, 0.014], "900 K": [3.5, 3.2, 1.3, 0.078]}}, "undoped_seebeck_coefficient_microvolt_per_K": {"300 K": -60, "600 K": -65, "900 K": -64}, "undoped_seebeck_coefficient_with_scattering_by_density_of_states_microvolt_per_K": {"300 K": -120, "600 K": -111, "900 K": -105}, "undoped_seebeck_coefficient_by_axis_microvolt_per_K": {"a": {"300 K": -9, "600 K": -19, "900 K": -20}, "c": {"300 K": -185, "600 K": -173, "900 K": -166}}, "undoped_conductivity_over_relaxation_time_1e18_per_ohm_m_s": {"300 K": 0.64, "600 K": 2.0, "900 K": 4.0}, "undoped_conductivity_over_relaxation_time_by_axis_1e18_per_ohm_m_s": {"a": {"300 K": 0.68, "600 K": 2.1, "900 K": 4.2}, "c": {"300 K": 0.56, "600 K": 1.8, "900 K": 3.6}}, "undoped_carriers_of_each_sign_per_cm3": {"300 K": 3.9e+18, "600 K": 1.4e+19, "900 K": 3e+19}, "fermi_level_below_the_valence_band_top_eV": {"300 K": [-0.05, -0.03, 0.06, 0.26], "600 K": [-0.09, -0.07, 0.02, 0.24], "900 K": [-0.14, -0.12, -0.03, 0.22]}, "conductivity_mass_in_electron_masses": {"300 K": [0.77, 0.78, 0.89, 1.3], "600 K": [0.95, 0.96, 1.0, 1.3], "900 K": [1.1, 1.1, 1.1, 1.3]}, "seebeck_mass_in_electron_masses": {"300 K": [0.96, 0.95, 0.85, 2.4], "600 K": [1.0, 1.0, 1.1, 1.9], "900 K": [1.2, 1.2, 1.3, 1.7]}, "highest_power_factor_over_relaxation_time_1e10_W_per_m_K2_s": {"300 K": 11, "600 K": 24, "900 K": 35}, "doping_at_that_power_factor_per_cm3": {"300 K": 1e+21, "600 K": 1e+21, "900 K": 1e+21}, "seebeck_coefficient_at_that_power_factor_microvolt_per_K": {"300 K": 70, "600 K": 105, "900 K": 128}, "with_a_coefficient_of_at_least_100_microvolt_per_K": {"highest_power_factor_over_relaxation_time_1e10_W_per_m_K2_s": {"300 K": 3.8}, "doping_at_that_power_factor_per_cm3": {"300 K": 6e+19}, "seebeck_coefficient_at_that_power_factor_microvolt_per_K": {"300 K": 133}}, "gap_of_these_bands_eV": 0.03}, "ground_state": {"method": "r²SCAN", "program": "dft", "energy_above_hull_meV_per_atom": 0, "magnetic_order": "none"}, "notes_on_the_results": {"notes": ["The undoped crystal's own electrons and holes change the coefficient by 10 μV/K or more up to 10¹⁹ per cm³ at 300 K, up to 10²⁰ at 600 K and up to 10²⁰ at 900 K, and the second set's often at heavier doping and lower temperature too. Those values, of which some even have their sign reversed, hang on the gap, and on giving electrons and holes the same relaxation time. r²SCAN usually makes a gap too narrow. HSE06 gives these bands a gap of 0.42 eV.", "The bands have a gap of 0.03 eV, against a gap of 0.25 eV without spin–orbit coupling. A narrow gap or an overlap can change much with the method, and these results with it.", "Within 0.3 eV of their top, the valence bands have maxima at Γ (one valley).", "The sums count the calculated bands' states within 1.2 eV of the band edges, with BoltzTraP2's limit on the Fermi function's argument (fd._FD_XMAX) set to 60. For the second set, our script finds the mean squared velocity at each energy in bins of 0.005 meV, on up to eight randomly shifted k-meshes.", "BoltzTraP2 interpolated the bands from 434 k-points that symmetry leaves distinct, and misses further points near the edges by about 1 meV. The crystal's lattice planes lie up to 12.0 Å apart, so each k-point near a band edge was put on a line of 16 across the zone, at right angles to those planes. As a check, the sums were repeated with lines of half as many, and with a Fourier series that is smoother from one line to the next, and on a coarser mesh of the interpolated bands, each time with other random shifts. That changes the given tables of Seebeck coefficients and conductivities by 2% or less, with a coefficient's size taken as at least 86 μV/K and at most 500.", "The values without an axis are for grains of all orientations side by side. It can conduct under 5% as well along c as it does at best, so the coefficient there is of little use, and a few carriers of the other sign can set it.", "The highest power factor is sought among the dopings of 10¹⁷ to 10²¹ per cm³ that give the coefficient the carriers' own sign, and leave the Fermi level within 0.5 eV of the gap. At 300, 600 and 900 K it is still rising at one of those limits. At 300 K its coefficient is under 100 μV/K in size, so the carriers' own conduction of heat would leave a poor thermoelectric."]}, "run_times": {"this_property": ["r²SCAN+SOC single point with band energies, 4 runs (11 atoms, 100 k-points): from 5 s (bands at 3 k-points) to 13 s (bands at 86 k-points) on 16 vCPUs (AMD EPYC), summing to 34 s.", "r²SCAN+SOC single point with band energies, 2 runs (11 atoms, 100 k-points, bands at 149 k-points): 1.7 to 1.8 min each on 4 vCPUs (Intel Xeon).", "BoltzTraP2, band interpolation and Boltzmann transport, 4 runs (11 atoms, 4 bands): from 11 s to 22 s (both of those: 434 irreducible k-points) on 4 vCPUs (Intel Xeon), summing to 61 s.", "BoltzTraP2, band interpolation and search for valleys (11 atoms, 4 bands, 142 irreducible k-points): 5 s on 4 vCPUs (Intel Xeon).", "Together these used 27 vCPU-minutes."]}}